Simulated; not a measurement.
{"formula": "Co4As3P", "space_group": "Pm", "property": "band gap", "method": {"name": "HSE06, without phonons or spin–orbit coupling", "program": "dft", "known_error": "In our tests HSE06 closed several narrow gaps, of up to 0.3 eV, and an optical one of 0.75 eV. A zero can also be false where the real crystal has a lower symmetry."}, "notes": ["The run keeps the crystal's symmetry, so it could miss a gap that needs orbitals or charges to order.", "The remaining notes are on the crystal's structure and ground state.", "r²SCAN puts the magnetic metals Cr, Fe and Co too low in energy beside many of their compounds, so one that has been made can seem unstable, most of all where that element is among its competing phases.", "r²SCAN can give a metal moments that are too large, or that the real one lacks, and can choose the wrong order."], "caution": "Some of these results are doubtful; see the notes after them.", "structure": {"cell": {"a": 5.175, "b": 3.402, "c": 5.79, "beta": 90.08}, "sites": [["Co", "1a", 0, 0, 0], ["Co", "1a", 0.483, 0, 0.9156], ["Co", "1b", 0.4911, 0.5, 0.4884], ["Co", "1b", 1.0008, 0.5, 0.3891], ["As", "1a", 0.1919, 0, 0.6125], ["As", "1a", 0.6914, 0, 0.2817], ["As", "1b", 0.7871, 0.5, 0.7859], ["P", "1b", 0.2888, 0.5, 0.1144]], "relaxed_in": "r²SCAN", "starting_structure": "a calculated one from the Open Quantum Materials Database"}, "values": {"band_gap_eV": 0.0, "sizes_of_the_largest_moments_within_atomic_spheres_μB": {"Co": 1.37}}, "ground_state": {"method": "r²SCAN", "program": "dft", "energy_above_hull_meV_per_atom": 69, "band_gap_eV": 0.0, "magnetic_order": "ferromagnetic"}, "notes_on_the_results": {"notes": ["Neither spin has a gap at the Fermi level in HSE06.", "The moments change markedly in HSE06: one on Co is 1.35 μB, against 0.35 μB in r²SCAN.", "In a metal a hybrid usually overstates the moments of d electrons, so the larger moment needn't be the right one."]}, "run_times": {"this_property": ["HSE06 single point with band energies (8 atoms, 160 k-points, bands at 9 k-points, spin-polarised): 29 min on 16 vCPUs (AMD EPYC).", "HSE06 single point (8 atoms, 160 k-points, spin-polarised): 6.6 min on 16 vCPUs (AMD EPYC).", "Together these used 9.6 vCPU-hours."]}}